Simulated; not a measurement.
{"material": "amorphous Hf₅₂Al₄₈ oxynitride with 20% N", "family": "amorphous high-κ oxides", "design": {"base": "Al", "second": "Hf", "second_percent": 52, "third": null, "third_percent": 0, "fourth": null, "fourth_percent": 0, "nitrogen": 20}, "nominal_atomic_percent": {"Al": 18.46, "Hf": 20.0, "N": 12.31, "O": 49.23}, "method": "One cell of this glass, which learned potentials quenched from the melt and DFT then relaxed. One cell's values scatter about the glass's. Springs kept the hot anions from pairing. So fast a quench leaves more disorder than a real glass has, and the composition may really crystallise or unmix. VASP then calculated the cells in r²SCAN+rVV10 at one k-point, without spin. A cell counts as relaxed if no force is over 0.15 eV/Å. A learned potential proposes how the ions follow a strain or a field, and directions in which it slides are pinned. That can leave one cell's modulus a fifth too high. The moduli are Voigt's averages, an upper bound. Neighbours are counted within 1.32 times the cation's usual distance to its three nearest anions, and their means are over the cations. The mean bond length averages each kind of bond's median. The formation energy is from the elements' crystals and molecules, whose runs had their own cutoff and k-meshes, with no correction. The electrons' responses are plain r²SCAN's. The spectrum is of independent electrons on a finer mesh, with the empty bands raised by HSE06's shift. Tauc's line is fitted where α is 30,000 to 200,000 per cm, and no gap is given where it ends well below the cells' lowest transitions. The index is at 633 nm, from ε∞ in a finite field, with that spectrum's dispersion.", "check_against_measurements": {"summary": "Against measurements on dense films and bulk glasses of oxides and oxynitrides, this method's mean error, and its root-mean-square error in a change, were: density 1% low and 5% (45 cases); Young's modulus 18% low and 21% (29 cases); index 1% high and 3% (34 cases); dielectric constant κ 3% low and 37% (76 cases); Tauc gap 13% low and 23% (31 cases, and 1 with no value). Over amorphous materials of all sorts, they were 1% high and 2% for 50 bond lengths, and 1% high and 13% for 53 coordination numbers. No formation energy or thermal conductivity was compared.", "properties": {"density": {"bar": "met", "least_change_taken_as_resolved": "12%"}, "Young's modulus": {"bar": "missed, with an error in a change of 21% (23% among films), against a bar of 11% and 64% for predicting no change", "least_change_taken_as_resolved": "26%"}, "refractive index": {"bar": "missed, with an error in a change of 4.1% among films, against a bar of 3.5% and 19% for predicting no change", "least_change_taken_as_resolved": "7%"}, "dielectric constant κ": {"bar": "missed, with an error in a change of 37% (45% among films), against a bar of 15% and 90% for predicting no change", "least_change_taken_as_resolved": "57%"}, "Tauc gap": {"bar": "missed, with an error in a change of 23%, against a bar of 9% and 39% for predicting no change", "least_change_taken_as_resolved": "26%"}, "mean bond length": {"bar": "missed, with an error in a change of 2.7% among films, against a bar of 2% and 22% for predicting no change", "least_change_taken_as_resolved": "4%"}, "mean coordination number": {"bar": "missed, with an error in a change of 13% (15% among films), against a bar of 10% and 69% for predicting no change", "least_change_taken_as_resolved": "17%"}}}, "atoms_in_the_cell": {"Al": 18, "Hf": 20, "N": 12, "O": 49}, "density_g_per_cm3": 6.973, "youngs_modulus_gpa": 189.488, "mean_coordination": 5.316, "mean_bond_length_angstrom": 2.008, "formation_energy_ev_per_atom": -3.095, "static_dielectric_constant": 13.5, "refractive_index": 2.023, "tauc_gap_ev": 4.654, "bulk_modulus_gpa": 148.291, "shear_modulus_gpa": 73.614, "electronic_dielectric_constant": 3.961, "hse06_gap_between_levels_at_gamma_ev": 4.484, "failures": [], "structure_from_the_learned_potential": {"cubic_cell_side_angstrom": 10.623, "positions_angstrom": {"Al": [[0.299, 8.038, 8.242], [1.984, 8.165, 2.32], [4.36, 0.123, 2.948], [2.678, 5.619, 2.919], [6.795, 4.155, 4.82], [6.401, 4.693, 9.467], [7.775, 2.103, 10.361], [10.581, 4.015, 3.088], [1.912, 2.105, 6.234], [0.026, 9.183, 0.752], [3.408, 6.64, 5.297], [4.313, 4.214, 7.168], [9.124, 9.932, 3.307], [2.686, 9.862, 10.068], [1.088, 0.059, 7.701], [6.82, 2.312, 2.925], [9.436, 2.763, 8.101], [3.782, 9.664, 6.209]], "Hf": [[1.497, 4.681, 8.665], [5.679, 9.801, 8.978], [3.905, 4.507, 0.181], [6.718, 2.036, 6.817], [6.028, 6.959, 6.688], [4.056, 3.216, 3.944], [3.277, 7.436, 8.266], [0.762, 8.241, 5.092], [5.051, 7.599, 0.953], [10.346, 5.908, 1.032], [8.098, 7.448, 9.304], [6.061, 8.55, 3.856], [3.662, 1.926, 8.741], [7.121, 10.139, 1.261], [0.719, 2.081, 0.177], [1.377, 0.926, 3.042], [9.515, 1.996, 5.329], [7.165, 5.256, 1.684], [9.348, 5.417, 6.372], [8.658, 9.318, 6.492]], "N": [[5.387, 3.413, 5.846], [5.582, 5.664, 0.317], [0.171, 1.666, 6.981], [6.254, 4.097, 3.067], [2.39, 2.078, 4.476], [4.914, 3.628, 8.977], [5.255, 9.435, 2.032], [0.106, 9.312, 6.89], [6.938, 6.053, 8.347], [4.865, 8.692, 7.403], [4.12, 6.012, 6.988], [2.647, 3.327, 7.399]], "O": [[0.508, 4.537, 10.428], [2.949, 5.812, 9.688], [1.921, 9.017, 8.654], [6.917, 0.502, 10.124], [10.221, 3.794, 4.76], [5.017, 7.123, 4.791], [1.622, 0.748, 9.347], [7.503, 5.613, 5.508], [10.131, 8.333, 9.834], [8.118, 0.606, 6.276], [1.918, 9.078, 0.77], [10.245, 4.387, 7.942], [2.702, 0.445, 6.86], [1.398, 9.502, 3.5], [7.591, 2.459, 4.525], [5.334, 0.904, 7.696], [4.137, 8.422, 9.922], [3.005, 0.681, 2.03], [9.613, 2.179, 9.848], [0.577, 2.657, 2.139], [7.384, 10.125, 3.402], [3.472, 4.136, 2.134], [7.575, 9.145, 8.195], [2.545, 3.0, 10.162], [9.495, 8.82, 4.577], [9.319, 7.181, 7.595], [0.031, 6.436, 5.355], [3.265, 5.02, 4.508], [3.288, 6.896, 1.746], [4.107, 0.28, 9.859], [8.495, 3.348, 6.583], [7.619, 2.466, 8.554], [8.524, 6.376, 0.343], [4.477, 9.912, 4.582], [1.311, 6.579, 7.99], [7.642, 1.576, 1.566], [5.226, 1.625, 3.201], [9.022, 9.455, 1.584], [2.66, 8.192, 6.14], [7.361, 3.815, 0.094], [1.024, 5.255, 2.524], [0.308, 7.665, 1.802], [9.985, 0.764, 3.818], [6.689, 8.543, 10.492], [0.348, 0.362, 1.086], [6.559, 7.127, 2.438], [9.179, 4.754, 2.253], [7.127, 8.349, 5.601], [2.255, 7.189, 3.895]]}}, "structure_relaxed_by_dft": {"cubic_cell_side_angstrom": 10.604, "positions_angstrom": {"Al": [[0.295, 8.029, 8.217], [1.985, 8.141, 2.304], [4.334, 0.126, 2.927], [2.684, 5.599, 2.918], [6.77, 4.15, 4.812], [6.405, 4.671, 9.452], [7.771, 2.098, 10.345], [10.563, 4.008, 3.099], [1.896, 2.105, 6.228], [0.029, 9.174, 0.748], [3.4, 6.625, 5.3], [4.31, 4.213, 7.172], [9.102, 9.907, 3.302], [2.681, 9.863, 10.058], [1.089, 0.051, 7.706], [6.804, 2.295, 2.938], [9.422, 2.755, 8.093], [3.765, 9.649, 6.19]], "Hf": [[1.509, 4.67, 8.649], [5.663, 9.792, 8.959], [3.906, 4.498, 0.176], [6.721, 2.035, 6.792], [6.027, 6.964, 6.681], [4.039, 3.202, 3.949], [3.261, 7.433, 8.259], [0.766, 8.22, 5.069], [5.044, 7.585, 0.937], [10.329, 5.886, 1.043], [8.088, 7.441, 9.299], [6.031, 8.539, 3.846], [3.662, 1.917, 8.707], [7.112, 10.121, 1.258], [0.724, 2.098, 0.18], [1.367, 0.918, 3.021], [9.503, 1.984, 5.328], [7.155, 5.251, 1.69], [9.334, 5.4, 6.363], [8.646, 9.282, 6.476]], "N": [[5.366, 3.411, 5.842], [5.584, 5.659, 0.309], [0.168, 1.666, 6.992], [6.237, 4.077, 3.063], [2.366, 2.065, 4.466], [4.908, 3.621, 8.976], [5.234, 9.425, 2.006], [0.111, 9.302, 6.858], [6.933, 6.04, 8.333], [4.852, 8.691, 7.375], [4.117, 6.012, 6.985], [2.645, 3.328, 7.376]], "O": [[0.499, 4.512, 10.415], [2.954, 5.809, 9.663], [1.914, 9.026, 8.633], [6.927, 0.498, 10.091], [10.202, 3.789, 4.768], [5.006, 7.099, 4.778], [1.627, 0.76, 9.344], [7.495, 5.598, 5.498], [10.104, 8.347, 9.801], [8.129, 0.594, 6.283], [1.918, 9.057, 0.765], [10.241, 4.38, 7.93], [2.704, 0.451, 6.859], [1.404, 9.482, 3.477], [7.563, 2.434, 4.55], [5.334, 0.907, 7.681], [4.132, 8.423, 9.898], [2.999, 0.72, 1.991], [9.599, 2.166, 9.835], [0.559, 2.652, 2.141], [7.368, 10.111, 3.395], [3.474, 4.12, 2.135], [7.525, 9.096, 8.156], [2.532, 3.02, 10.123], [9.479, 8.793, 4.564], [9.298, 7.182, 7.574], [0.048, 6.417, 5.356], [3.255, 5.005, 4.513], [3.283, 6.872, 1.732], [4.101, 0.295, 9.848], [8.485, 3.345, 6.579], [7.607, 2.47, 8.542], [8.519, 6.368, 0.346], [4.443, 9.889, 4.555], [1.304, 6.575, 7.987], [7.619, 1.571, 1.566], [5.209, 1.613, 3.218], [9.011, 9.435, 1.582], [2.649, 8.176, 6.127], [7.357, 3.805, 0.108], [1.027, 5.237, 2.525], [0.305, 7.648, 1.793], [9.971, 0.751, 3.82], [6.685, 8.53, 10.476], [0.344, 0.364, 1.082], [6.538, 7.115, 2.429], [9.159, 4.751, 2.271], [7.115, 8.33, 5.564], [2.257, 7.17, 3.882]]}}, "run_times": ["melt and quench on the learned potential PET-MAD-S 1.6 (with VASP's single points, to correct its pressure), 6 runs (96 to 99 atoms): 4,025 to 8,210 s each on 4 vCPUs (AMD EPYC, Intel Xeon).", "r²SCAN+rVV10 relaxation in VASP, 6 runs (96 to 99 atoms): 289 to 477 s each on 16 vCPUs (AMD EPYC, Intel Xeon).", "r²SCAN response to a field in VASP, 4 runs (96 to 99 atoms): 1,028 to 2,594 s each on 16 vCPUs (AMD EPYC).", "r²SCAN+rVV10 force constants in VASP, 4 runs (96 to 99 atoms): 517 to 1,571 s each on 16 vCPUs (AMD EPYC, Intel Xeon).", "r²SCAN+rVV10 elastic constants in VASP, 5 runs (96 to 99 atoms): 675 to 1,936 s each on 16 vCPUs (AMD EPYC, Intel Xeon).", "HSE06 levels in VASP, 4 runs (96 to 99 atoms): 140 to 217 s each on 16 vCPUs (AMD EPYC, Intel Xeon).", "r²SCAN optical spectrum in VASP, 4 runs (96 to 99 atoms): 424 to 944 s each on 16 vCPUs (AMD EPYC, Intel Xeon).", "r²SCAN+rVV10 elastic constants in VASP, with no result: 1,839 s on 16 vCPUs (AMD EPYC)."]}